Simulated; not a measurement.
{"formula": "NbFe2B2", "space_group": "I4/mmm", "property": "magnetic ground state among collinear orders", "method": {"name": "r²SCAN", "program": "dft", "known_error": "On metals of V to Ni other than oxides and halides in our tests, it told rightly whether a magnet has a net moment or is an antiferromagnet in 82 of 96, made strong magnets' net moments 14% too large on average, and gave moments to 13 of 22 that have no magnetic order. Its competing phases and elements may have used any of our builds. Put on one zero, their energies agreed within 0.13 meV per atom in nine of ten, but about one magnetic run in fifty ended in another state."}, "notes": ["The moments are spins alone, and a site's is that within a sphere whose radius is about 0.4 of its atom's shortest bond.", "r²SCAN puts the magnetic metals Cr, Fe and Co too low in energy beside many of their compounds, so one that has been made can seem unstable, most of all where that element is among its competing phases.", "Plain r²SCAN's moments in the antiferromagnetic metals that we tested were about right where the measured ones are large, but 1 to 2 μB too high where those are about 2 μB or less. Plain r²SCAN also gives moments, small or large, to many metals that have no magnetic order."], "caution": "Some of these results are doubtful; see the notes after them.", "structure": {"cell": {"a": 3.304, "c": 9.209}, "sites": [["Nb", "2a", 0, 0, 0], ["Fe", "4d", 0, 0.5, 0.25], ["B", "4e", 0, 0, 0.4051]], "relaxed_in": "r²SCAN", "starting_structure": "a calculated one from the Open Quantum Materials Database"}, "values": {"magnetic_order": "antiferromagnetic", "kind_of_order_is_decided_in_this_method": true, "net_moment_μB_per_formula_unit": 0.0, "site_moments_μB": {"Fe": [2.15, -2.15], "B": [0.04, -0.04]}, "list_of_orders": [{"order": "the ground state's order (spins opposed in none of the Fe–Fe pairs at 2.34 Å and half at 4.61 Å)", "energy_meV_per_magnetic_atom": -7.6}, {"order": "spins opposed in none of the Fe–Fe pairs at 2.34 Å and all at 4.61 Å", "energy_meV_per_magnetic_atom": -2.4}, {"order": "parallel spins", "energy_meV_per_magnetic_atom": 0}, {"order": "spins opposed in 1/4 of the Fe–Fe pairs at 2.34 Å and all at 4.61 Å", "energy_meV_per_magnetic_atom": 55}, {"order": "spins opposed in all of the Fe–Fe pairs at 2.34 Å and none at 4.61 Å", "energy_meV_per_magnetic_atom": 389}]}, "ground_state": {"method": "r²SCAN", "program": "dft", "energy_above_hull_meV_per_atom": 45}, "notes_on_the_results": {"notes": ["By their coarse meshes of k-points, the list's energies can be several meV off.", "Spins are parallel out to 3.30 Å, and opposed in half of the Fe–Fe pairs at 4.60 Å and in none at 4.67 Å. The spins form (001) layers 4.6 Å apart, two up and two down.", "This is the lowest state found from 17 collinear starts. The list's distances and energies, per Fe, are from rougher runs with fewer k-points, on the structure relaxed from parallel spins. With the two compared states relaxed and with the full k-points, this state lies 8.3 meV per Fe below parallel spins. The list leaves out further states, from +87 up."]}}